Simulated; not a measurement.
{"formula": "Sr2GeS4", "space_group": "P2_1/m", "property": "shifts of the vibrations at Γ with pressure", "method": {"name": "harmonic modes at Γ, from force constants by displacements in r²SCAN+rVV10, in cells with 2% less and more volume, with the shape and atoms relaxed", "program": "The DFT code, with our own scripts for the modes and their slopes", "known_error": "In our tests on 14 insulators without moments, half of 62 measured slopes, all under 10 cm⁻¹ per GPa, were met within 0.4, and nine in ten within 1.1."}, "notes": ["A Grüneisen parameter is −d ln ν/d ln V, and a slope is that times the frequency over the bulk modulus, both at zero pressure and 0 K.", "A line whose frequency is imaginary or zero is given no shift.", "Under 50 cm⁻¹ neither a Grüneisen parameter nor a slope counts as a value, since a small error in the forces can change them much.", "In our tests, two codes' Grüneisen parameters differed by up to 0.15 for lines above 170 cm⁻¹, and mostly by up to 0.4 for those from 90 to 150, and none under 90 was compared. For a line near 90 cm⁻¹ that pressure softens fast, they were −5.9 and −4.4.", "Polar modes are taken at their transverse frequencies.", "The cell's angles change too, so the axes' changes needn't add up to the volume's.", "A negative frequency is an imaginary one.", "The remaining notes are on the crystal's structure and ground state.", "The gap in r²SCAN+rVV10 is typically 20 to 30% too narrow, by our tests."], "caution": "Some of these results are doubtful; see the notes after them.", "values": {"highest_mode_slope_cm-1_per_GPa": null, "highest_mode_gruneisen_parameter": null, "least_gruneisen_parameter_of_modes_from_50_cm-1": null, "modes": [{"frequency_cm-1": -43, "symmetry": "Au", "allowed_in": "infrared", "gruneisen_parameter": null, "slope_cm-1_per_GPa": null, "kinetic_energy_and_motion": "S 66%, Sr 30%"}, {"frequency_cm-1": 32, "symmetry": "Bg", "allowed_in": "Raman", "gruneisen_parameter": null, "slope_cm-1_per_GPa": null, "kinetic_energy_and_motion": "Sr 66%, S 34%"}, {"frequency_cm-1": 48, "symmetry": "Au", "allowed_in": "infrared", "gruneisen_parameter": null, "slope_cm-1_per_GPa": null, "kinetic_energy_and_motion": "Sr 69%, S 31%"}, {"frequency_cm-1": 75, "symmetry": "Ag", "allowed_in": "Raman", "gruneisen_parameter": null, "slope_cm-1_per_GPa": null, "kinetic_energy_and_motion": "Sr 69%, S 19%"}, {"frequency_cm-1": 79, "symmetry": "Bg", "allowed_in": "Raman", "gruneisen_parameter": null, "slope_cm-1_per_GPa": null, "kinetic_energy_and_motion": "Sr 83%"}, {"frequency_cm-1": 84, "symmetry": "Bg", "allowed_in": "Raman", "gruneisen_parameter": null, "slope_cm-1_per_GPa": null, "kinetic_energy_and_motion": "S 55%, Ge 38%; shifts GeS₄ groups"}, {"frequency_cm-1": 89, "symmetry": "Ag", "allowed_in": "Raman", "gruneisen_parameter": null, "slope_cm-1_per_GPa": null, "kinetic_energy_and_motion": "Sr 50%, Ge 28%, S 23%"}, {"frequency_cm-1": 92, "symmetry": "Bu", "allowed_in": "infrared", "gruneisen_parameter": null, "slope_cm-1_per_GPa": null, "kinetic_energy_and_motion": "Sr 92%"}, {"frequency_cm-1": 95, "symmetry": "Au", "allowed_in": "infrared", "gruneisen_parameter": null, "slope_cm-1_per_GPa": null, "kinetic_energy_and_motion": "S 66%, Sr 32%"}, {"frequency_cm-1": 98, "symmetry": "Ag", "allowed_in": "Raman", "gruneisen_parameter": null, "slope_cm-1_per_GPa": null, "kinetic_energy_and_motion": "Sr 84%"}, {"frequency_cm-1": 106, "symmetry": "Bg", "allowed_in": "Raman", "gruneisen_parameter": null, "slope_cm-1_per_GPa": null, "kinetic_energy_and_motion": "S 64%, Sr 26%"}, {"frequency_cm-1": 115, "symmetry": "Ag", "allowed_in": "Raman", "gruneisen_parameter": null, "slope_cm-1_per_GPa": null, "kinetic_energy_and_motion": "Sr 75%, S 16%"}, {"frequency_cm-1": 129, "symmetry": "Ag", "allowed_in": "Raman", "gruneisen_parameter": null, "slope_cm-1_per_GPa": null, "kinetic_energy_and_motion": "Ge 37%, S 32%, Sr 31%; shifts GeS₄ groups"}, {"frequency_cm-1": 134, "symmetry": "Bu", "allowed_in": "infrared", "gruneisen_parameter": null, "slope_cm-1_per_GPa": null, "kinetic_energy_and_motion": "Sr 49%, S 43%"}, {"frequency_cm-1": 139, "symmetry": "Bu", "allowed_in": "infrared", "gruneisen_parameter": null, "slope_cm-1_per_GPa": null, "kinetic_energy_and_motion": "Sr 46%, Ge 30%, S 24%"}, {"frequency_cm-1": 143, "symmetry": "Au", "allowed_in": "infrared", "gruneisen_parameter": null, "slope_cm-1_per_GPa": null, "kinetic_energy_and_motion": "S 49%, Ge 34%, Sr 17%"}, {"frequency_cm-1": 144, "symmetry": "Bu", "allowed_in": "infrared", "gruneisen_parameter": null, "slope_cm-1_per_GPa": null, "kinetic_energy_and_motion": "Sr 64%, S 19%, Ge 17%"}, {"frequency_cm-1": 148, "symmetry": "Bg", "allowed_in": "Raman", "gruneisen_parameter": null, "slope_cm-1_per_GPa": null, "kinetic_energy_and_motion": "S 83%; turns GeS₄ groups"}, {"frequency_cm-1": 150, "symmetry": "Ag", "allowed_in": "Raman", "gruneisen_parameter": null, "slope_cm-1_per_GPa": null, "kinetic_energy_and_motion": "Sr 50%, S 29%, Ge 22%"}, {"frequency_cm-1": 163, "symmetry": "Bu", "allowed_in": "infrared", "gruneisen_parameter": null, "slope_cm-1_per_GPa": null, "kinetic_energy_and_motion": "S 60%, Sr 34%"}, {"frequency_cm-1": 165, "symmetry": "Ag", "allowed_in": "Raman", "gruneisen_parameter": null, "slope_cm-1_per_GPa": null, "kinetic_energy_and_motion": "S 80%, Sr 20%; turns GeS₄ groups"}, {"frequency_cm-1": 173, "symmetry": "Au", "allowed_in": "infrared", "gruneisen_parameter": null, "slope_cm-1_per_GPa": null, "kinetic_energy_and_motion": "S 98%; bends GeS₄ groups"}, {"frequency_cm-1": 191, "symmetry": "Au", "allowed_in": "infrared", "gruneisen_parameter": null, "slope_cm-1_per_GPa": null, "kinetic_energy_and_motion": "S 88%"}, {"frequency_cm-1": 191, "symmetry": "Bg", "allowed_in": "Raman", "gruneisen_parameter": null, "slope_cm-1_per_GPa": null, "kinetic_energy_and_motion": "S 89%; bends GeS₄ groups"}, {"frequency_cm-1": 201, "symmetry": "Ag", "allowed_in": "Raman", "gruneisen_parameter": null, "slope_cm-1_per_GPa": null, "kinetic_energy_and_motion": "S 85%; bends GeS₄ groups"}, {"frequency_cm-1": 202, "symmetry": "Bu", "allowed_in": "infrared", "gruneisen_parameter": null, "slope_cm-1_per_GPa": null, "kinetic_energy_and_motion": "S 85%; bends GeS₄ groups"}, {"frequency_cm-1": 207, "symmetry": "Bg", "allowed_in": "Raman", "gruneisen_parameter": null, "slope_cm-1_per_GPa": null, "kinetic_energy_and_motion": "S 95%; bends GeS₄ groups"}, {"frequency_cm-1": 235, "symmetry": "Bu", "allowed_in": "infrared", "gruneisen_parameter": null, "slope_cm-1_per_GPa": null, "kinetic_energy_and_motion": "S 77%; bends GeS₄ groups"}, {"frequency_cm-1": 250, "symmetry": "Ag", "allowed_in": "Raman", "gruneisen_parameter": null, "slope_cm-1_per_GPa": null, "kinetic_energy_and_motion": "S 87%; bends GeS₄ groups"}, {"frequency_cm-1": 260, "symmetry": "Ag", "allowed_in": "Raman", "gruneisen_parameter": null, "slope_cm-1_per_GPa": null, "kinetic_energy_and_motion": "S 82%; bends GeS₄ groups"}, {"frequency_cm-1": 265, "symmetry": "Bu", "allowed_in": "infrared", "gruneisen_parameter": null, "slope_cm-1_per_GPa": null, "kinetic_energy_and_motion": "S 83%; bends GeS₄ groups"}, {"frequency_cm-1": 379, "symmetry": "Ag", "allowed_in": "Raman", "gruneisen_parameter": null, "slope_cm-1_per_GPa": null, "kinetic_energy_and_motion": "S 93%; stretches Ge–S"}, {"frequency_cm-1": 381, "symmetry": "Bu", "allowed_in": "infrared", "gruneisen_parameter": null, "slope_cm-1_per_GPa": null, "kinetic_energy_and_motion": "S 91%; stretches Ge–S"}, {"frequency_cm-1": 392, "symmetry": "Au", "allowed_in": "infrared", "gruneisen_parameter": null, "slope_cm-1_per_GPa": null, "kinetic_energy_and_motion": "S 67%, Ge 33%; stretches Ge–S antisymmetrically"}, {"frequency_cm-1": 394, "symmetry": "Bu", "allowed_in": "infrared", "gruneisen_parameter": null, "slope_cm-1_per_GPa": null, "kinetic_energy_and_motion": "S 71%, Ge 28%; stretches Ge–S antisymmetrically"}, {"frequency_cm-1": 395, "symmetry": "Bg", "allowed_in": "Raman", "gruneisen_parameter": null, "slope_cm-1_per_GPa": null, "kinetic_energy_and_motion": "S 66%, Ge 34%; stretches Ge–S antisymmetrically"}, {"frequency_cm-1": 396, "symmetry": "Ag", "allowed_in": "Raman", "gruneisen_parameter": null, "slope_cm-1_per_GPa": null, "kinetic_energy_and_motion": "S 70%, Ge 30%; stretches Ge–S antisymmetrically"}, {"frequency_cm-1": 414, "symmetry": "Ag", "allowed_in": "Raman", "gruneisen_parameter": null, "slope_cm-1_per_GPa": null, "kinetic_energy_and_motion": "S 71%, Ge 28%; stretches Ge–S antisymmetrically"}, {"frequency_cm-1": 419, "symmetry": "Bu", "allowed_in": "infrared", "gruneisen_parameter": null, "slope_cm-1_per_GPa": null, "kinetic_energy_and_motion": "S 72%, Ge 28%; stretches Ge–S antisymmetrically"}], "bulk_modulus_GPa": 40, "percent_change_of_axes_for_1_percent_of_volume": {"a": 0.33, "b": 0.39, "c": 0.26}}, "structure": {"cell": {"a": 6.69, "b": 6.666, "c": 8.205, "beta": 108.2}, "sites": [["Sr", "2e", 0.2213, 0.25, 0.0534], ["Sr", "2e", 0.2671, 0.25, 0.5676], ["Ge", "2e", 0.7745, 0.25, 0.2002], ["S", "2e", 0.5814, 0.25, 0.375], ["S", "2e", 0.5991, 0.25, 0.9236], ["S", "4f", 0.0048, 0.0048, 0.7395]], "relaxed_in": "r²SCAN+rVV10", "starting_structure": "a calculated one from the Materials Project"}, "ground_state": {"method": "r²SCAN+rVV10", "program": "dft", "energy_above_hull_meV_per_atom": 0, "magnetic_order": "none"}, "notes_on_the_results": {"notes": ["An imaginary frequency means that in r²SCAN+rVV10 the crystal would distort along that vibration. Moving the atoms along the vibration at 43i cm⁻¹ would lower the space group to P2_1.", "No shift counts as a value, since the structure is unstable as calculated.", "Its harmonic spectrum, by frozen waves, has a mode of 43i cm⁻¹ at Γ, so the crystal may distort at 0 K, and all of this is for the undistorted structure."]}, "run_times": {"this_property": ["r²SCAN+rVV10 relaxation in a fixed cell, 9 runs (14 atoms, 120 k-points): from 15 s (3 steps) to 24 s (5 steps) on 16 vCPUs (AMD EPYC), summing to 2.8 min.", "r²SCAN+rVV10 finite-difference Γ-point phonons with their ground state, 3 runs (14 atoms, 48 k-points): 94 s to 1.9 min each on 16 vCPUs (AMD EPYC), summing to 5.0 min.", "Together these used 2.1 vCPU-hours."]}}